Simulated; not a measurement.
{"formula": "ScPtGaGe", "space_group": "Amm2", "property": "relaxed structure and formation energy", "method": {"name": "r²SCAN", "program": "dft", "known_error": "On alloys and other crystals with few anions or none in our tests, it missed measured formation enthalpies by 0.05 eV per atom and volumes by 1.5% on average. Its competing phases and elements may have used any of our builds. Put on one zero, their energies agreed within 0.13 meV per atom in nine of ten, but about one magnetic run in fifty ended in another state."}, "notes": ["A learned potential took the relaxation's first steps, and DFT finished it. No distortion of lower symmetry was looked for, except any that an order of spins or orbitals brings, so the crystal may be unstable against one.", "The values with spin–orbit coupling rest on a further run, with no atom moved. All the others leave it out.", "The hull is built from a list of measured and predicted phases of these elements, in the same method. Most of those were relaxed by a learned potential and then loosely by DFT, which in a few left the potential's cell as it was.", "In our tests the cohesive energies of 22 transition metals missed by 0.4 eV per atom on average, and a compound carries its elements' errors in proportion.", "The states at the Fermi level are averaged over about 0.1 eV.", "A label such as Sc1 counts that element's sites, in the structure's order.", "The formation energy is relative to hcp Sc (ferromagnetic in r²SCAN, unlike the real metal; the moments lower that metal by about 40 meV per Sc atom), fcc Pt, α-Ga and diamond Ge.", "Our list of phases has no other structure of this formula, so none was compared."], "structure": {"cell": {"a": 6.518, "b": 4.217, "c": 9.851}, "sites": [["Sc", "2a", 0, 0, 0], ["Sc", "2b", 0.5, 0, 0.1647], ["Pt", "2a", 0, 0, 0.2837], ["Pt", "2b", 0.5, 0, 0.8772], ["Ga", "4c", 0.2015, 0, 0.7092], ["Ge", "4c", 0.2927, 0, 0.4581]], "relaxed_in": "r²SCAN", "before_relaxation": {"source": "a calculated one from the Open Quantum Materials Database", "space_group": "Amm2", "cell": {"a": 6.576, "b": 4.239, "c": 9.941}, "sites": [["Sc", "2a", 0, 0, 0], ["Sc", "2b", 0.5, 0, 0.163], ["Pt", "2a", 0, 0, 0.2821], ["Pt", "2b", 0.5, 0, 0.8776], ["Ga", "4c", 0.2029, 0, 0.7088], ["Ge", "4c", 0.2921, 0, 0.4564]]}}, "values": {"formation_energy_eV_per_atom": -0.838, "energy_above_hull_meV_per_atom": 70, "cohesive_energy_eV_per_atom": 4.94, "band_gap_eV": 0.0, "states_at_fermi_level_per_eV_per_atom": 0.4, "unenhanced_sommerfeld_coefficient_mJ_per_K2_per_mol_of_atoms": 0.94, "density_g_per_cm3": 9.38, "volume_Å3_per_atom": 16.92, "magnetic_order": "none", "formation_energy_with_spin_orbit_eV_per_atom": -0.829, "band_gap_with_spin_orbit_eV": 0.0, "states_at_fermi_level_with_spin_orbit_per_eV_per_atom": 0.4, "dimensions_of_bonding": 3, "is_polar": true, "nearest_neighbours_Å": {"Ga–Ge": 2.54, "Pt–Ga": 2.55, "Pt–Ge": 2.57, "Sc–Pt": 2.79}, "neighbours": {"Sc1": "3 Pt (1 at 2.79 and 2 at 3.00 Å), 4 Ge at 2.87 Å, 6 Ga (2 at 3.15 and 4 at 3.23 Å) and 2 Sc at 3.64 Å [2 more Pt at 3.48 Å]", "Sc2": "3 Pt (1 at 2.83 and 2 at 2.97 Å), 4 Ga at 2.90 Å, 6 Ge (2 at 3.19 and 4 at 3.23 Å) and 2 Sc at 3.64 Å [2 more Pt at 3.46 Å]", "Pt1": "2 Ge at 2.57 Å, 4 Ga at 2.59 Å and 3 Sc (1 at 2.79 and 2 at 3.00 Å)", "Pt2": "2 Ga at 2.55 Å, 4 Ge at 2.63 Å and 3 Sc (1 at 2.83 and 2 at 2.97 Å)", "Ga": "1 Ge at 2.54 Å, 3 Pt (1 at 2.55 and 2 at 2.59 Å), 1 Ga at 2.63 Å and 5 Sc (2 at 2.90, 1 at 3.15 and 2 at 3.23 Å)", "Ge": "1 Ga at 2.54 Å, 3 Pt (1 at 2.57 and 2 at 2.63 Å), 1 Ge at 2.70 Å and 5 Sc (2 at 2.87, 1 at 3.19 and 2 at 3.23 Å)"}, "shortest_distances_of_other_pairs_Å": {"Pt–Pt": 3.99}, "lowest_mixture_of_other_formulas": [{"formula": "ScPtGa2", "space_group": "Cmcm", "share_of_atoms": 0.5, "formation_energy_eV_per_atom": -0.954, "structure_is_by_analogy": true}, {"formula": "ScPtGe", "space_group": "Pnma", "share_of_atoms": 0.375, "formation_energy_eV_per_atom": -1.149, "structure_is_from": "the Materials Project"}, {"formula": "Ge", "share_of_atoms": 0.125}], "energy_above_that_mixture_meV_per_atom": 70}, "notes_on_the_results": {"notes": ["No lower state came from starting with parallel or opposed spins."]}, "run_times": {"relaxation_and_ground_state": ["The learned potential PET-MAD, first guess at the structure, which DFT may not use (8 atoms): 10 s on 4 vCPUs (AMD EPYC).", "r²SCAN single point, 8 runs (8 atoms): from 18 s (288 k-points, light settings) to 33 s (240 k-points, spin-polarised, light settings) on 4 vCPUs (Intel Xeon), summing to 3.6 min.", "r²SCAN single point, 4 runs (16 atoms, spin-polarised, light settings): from 20 s (120 k-points) to 33 s (144 k-points) on 16 vCPUs (Intel Xeon), summing to 1.9 min.", "r²SCAN relaxation, 2 runs (8 atoms): 9 s (300 k-points, 6 steps) and 22 s (648 k-points, 4 steps) on 16 vCPUs.", "r²SCAN single point with band energies (8 atoms, 320 k-points, bands at 261 k-points): 8 s on 16 vCPUs (AMD EPYC).", "r²SCAN single point with density of states (8 atoms, 162 k-points, 1,296-point k-mesh for the density of states): 10 s on 16 vCPUs (AMD EPYC).", "r²SCAN+SOC single point with density of states (8 atoms, 162 k-points, 1,296-point k-mesh for the density of states): 27 s on 16 vCPUs (AMD EPYC).", "Together these used 65 vCPU-minutes."]}}